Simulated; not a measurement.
{"material": "amorphous Ti₅₇Cu₃₃B₁₀", "nominal_atomic_percent": {"B": 10.0, "Cu": 33.0, "Ti": 57.0}, "how_its_cells_were_made": "The learned potential PET-MAD-S 1.6 cooled 6 melts of about 100 atoms (starting temperature 2700 to 3100 K) at 74 to 85 K/ps, with its pressure corrected to DFT's, to 45% of their starting temperature, and then to 300 K in a few ps. VASP, in r²SCAN at one k-point, without spin, then relaxed each glass's atoms and volume at 0 K. So fast a quench leaves more disorder than a real glass has, and the composition may really crystallise or unmix.", "cell": "Number 2 of 6. One cell's values scatter about the glass's.", "atoms_in_the_cell": {"B": 10, "Cu": 34, "Ti": 58}, "structure": {"method": "A learned potential's quench, relaxed in r²SCAN by VASP.", "cubic_cell_side_angstrom": 11.308, "positions_angstrom": {"B": [[1.6, 10.58, 2.65], [9.06, 11.29, 8.33], [5.66, 6.03, 5.42], [4.34, 3.39, 3.75], [4.35, 9.07, 6.38], [1.99, 6.96, 8.78], [6.46, 8.23, 10.43], [9.07, 0.85, 9.89], [7.85, 3.57, 0.62], [8.57, 5.1, 8.97]], "Cu": [[8.94, 4.72, 5.15], [2.43, 6.11, 1.3], [2.26, 8.03, 5.68], [10.39, 8.0, 0.15], [8.08, 2.52, 6.2], [8.94, 0.18, 0.68], [1.06, 8.81, 9.67], [7.49, 2.13, 2.38], [10.11, 8.15, 9.12], [4.7, 2.89, 10.16], [11.21, 10.21, 7.82], [11.24, 5.17, 6.09], [9.16, 2.58, 4.03], [7.14, 0.98, 4.59], [11.24, 0.03, 1.52], [6.24, 8.56, 2.64], [0.93, 2.31, 1.73], [8.85, 7.28, 2.2], [5.51, 6.56, 9.44], [0.74, 3.53, 7.79], [1.62, 0.2, 9.11], [4.09, 7.65, 1.76], [9.48, 3.91, 7.55], [3.19, 10.07, 10.29], [4.46, 5.17, 0.31], [4.62, 4.6, 8.39], [11.01, 1.47, 10.95], [4.63, 0.93, 0.73], [2.97, 2.97, 0.43], [2.09, 5.43, 7.17], [1.77, 8.39, 3.32], [10.73, 2.69, 5.86], [0.96, 6.67, 10.74], [1.49, 2.55, 9.87]], "Ti": [[10.52, 10.41, 10.29], [8.1, 8.98, 0.62], [0.02, 6.5, 1.97], [6.55, 7.98, 6.43], [4.15, 11.31, 7.08], [4.51, 7.79, 4.46], [2.81, 10.35, 4.84], [11.08, 4.27, 3.57], [9.02, 9.25, 7.07], [4.96, 0.52, 9.48], [9.16, 5.62, 11.29], [0.35, 1.0, 3.9], [6.45, 6.72, 0.81], [8.01, 4.82, 2.47], [9.75, 2.71, 1.52], [1.67, 8.91, 0.9], [2.6, 4.93, 9.76], [6.52, 3.7, 4.56], [1.82, 6.03, 4.27], [1.84, 3.19, 5.28], [3.51, 7.56, 10.36], [5.55, 10.28, 4.79], [2.53, 4.01, 2.66], [10.67, 9.2, 2.46], [6.63, 11.07, 2.15], [5.05, 5.5, 3.11], [5.35, 9.72, 0.18], [6.92, 5.1, 7.23], [8.39, 9.33, 4.33], [9.13, 6.56, 6.86], [3.86, 10.12, 2.31], [0.42, 4.28, 0.24], [6.71, 4.42, 10.22], [7.4, 6.71, 4.23], [3.07, 2.55, 7.85], [9.34, 3.23, 10.16], [0.42, 7.58, 7.21], [10.43, 7.14, 4.44], [3.05, 1.27, 2.96], [4.35, 1.66, 5.17], [4.12, 4.53, 5.74], [10.69, 1.54, 8.36], [2.57, 9.36, 7.86], [7.48, 10.38, 9.69], [2.14, 0.47, 0.46], [7.0, 11.15, 7.02], [7.87, 7.24, 9.13], [9.61, 0.39, 6.03], [1.31, 0.65, 6.47], [7.09, 1.61, 11.13], [4.05, 6.96, 7.36], [5.39, 3.19, 1.69], [7.73, 2.0, 8.58], [11.27, 9.73, 5.1], [9.18, 0.19, 3.26], [5.63, 2.47, 7.33], [5.28, 9.12, 8.6], [10.9, 5.55, 8.96]]}}, "density": {"method": "The volume that VASP's r²SCAN gave after the learned potential's quench.", "known_error": "Against 31 measured amorphous metals it was 3% high on average, and its root-mean-square error in a change was 9%.", "g_per_cm3": 5.79}, "resistivity": {"method": "Calculated by the Kubo–Greenwood formula, in r²SCAN without spin, by our plane-wave PAW DFT code, at 500 eV on a shifted 3×3×3 mesh. The formula's delta function is broadened to a half-width of 0.1 eV at 1/e of its height. The conductivity is averaged over the axes. The structure is VASP's relaxed one, with no thermal motion, so the temperature enters only by the Fermi function. Spin–orbit coupling, localisation beyond the cell, and a real sample's impurities, voids and surfaces are left out.", "known_error": "It narrowly missed our bar on 93 measured amorphous metals with under 40% of Mn, Fe and Co. It was about 10% low on average, and the root-mean-square error of the logarithm was 26% (32% among films), against 53% for one constant. By a split made afterwards, the 71 that are based on transition metals give 21% against 28%, with 83% of clearly different pairs in the right order, where our bar is 85%. All ten that measure over 300 µΩ cm came out at 0.4 to 0.7 of that. Only one of the 93 held nitrogen, and none was a boride or phosphide of an early transition metal.", "at_300_k_microohm_cm": 193.0, "at_other_broadenings_microohm_cm": {"0.05 eV": 190.0, "0.2 eV": 196.0, "0.4 eV": 188.0}, "notes_on_the_results": {"cautions": ["Among the checked alloys that were calculated at 100 to 200 µΩ cm, one constant did as well as this method (22%), so a small difference from another such alloy may not be real."]}}, "density_of_states": {"method": "Our sums over the same levels, in r²SCAN without spin, by our plane-wave PAW DFT code, each broadened by exp(−x²/s²) with s = 0.15 eV, and counting both spins.", "known_error": "It wasn't checked against measurements. A measured Sommerfeld coefficient is larger than the bare one, by the electrons' coupling to vibrations and spins.", "at_the_fermi_level_per_ev_and_atom": 0.92}, "run_times": ["r²SCAN ground state and Kubo–Greenwood sums in our DFT code (102 atoms): 303 s on 16 vCPUs (AMD EPYC)."]}